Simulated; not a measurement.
{"formula": "Ba2ZnTeSe5", "space_group": "Cmc2_1", "property": "effective masses", "method": {"name": "r²SCAN+rVV10 without spin–orbit coupling or phonons, as the bare bands' conductivity masses, averaged over each edge's carriers at 300 K", "program": "The DFT code and BoltzTraP2 26.3.1", "known_error": "In our tests against HSE06 with spin–orbit coupling, r²SCAN's mean masses were 8% off for the electrons of 12 semiconductors and 13% off for the holes of nine, which were mostly too light."}, "notes": ["A carrier's mass is the harmonic mean over directions.", "The distance to the next band is the least at one k-point, among the states within 0.1 eV of the edge.", "Spin–orbit coupling on its heavy atoms can change the masses markedly.", "Values are capped at 50 mₑ. A heavier mass is only rough, and the interpolation's noise can make it far too light.", "Coordinates of k are in the reciprocal axes of the conventional cell.", "The remaining notes are on the crystal's structure and ground state.", "The ground state's two gaps alone don't show whether spin–orbit coupling has inverted the bands.", "With spin–orbit coupling a gap in r²SCAN+rVV10 is usually too narrow, unless the bands are inverted, so it needn't be nearer the real one than the gap without."], "caution": "The crystal's structure or ground state is in some doubt; see the notes after the results.", "structure": {"cell": {"a": 4.24, "b": 18.954, "c": 12.879}, "sites": [["Ba", "4a", 0, 0.1035, 0], ["Ba", "4a", 0, 0.124, 0.3832], ["Zn", "4a", 0, 0.4386, 0.2388], ["Te", "4a", 0, 0.2163, 0.6692], ["Se", "4a", 0, 0.0591, 0.6394], ["Se", "4a", 0, 0.2759, 0.0237], ["Se", "4a", 0, 0.303, 0.3167], ["Se", "4a", 0, 0.355, 0.6891], ["Se", "4a", 0, 0.5003, 0.4005]], "relaxed_in": "r²SCAN+rVV10", "starting_structure": "a calculated one from the Alexandria database"}, "values": {"electron_mass_mₑ": 0.35, "electron_masses_by_direction_mₑ": {"along a": 0.15, "along c": 0.53, "along b": "over 50"}, "electron_density_of_states_mass_mₑ": 1.1, "effective_density_of_conduction_states_at_300_K_per_cm3": 3e+19, "conduction_bottom_at": "zone-boundary point k = (0, 1, 0)", "distance_to_the_next_conduction_band_eV": 0.46, "hole_mass_mₑ": 0.95, "hole_masses_by_direction_mₑ": {"along c": 0.53, "along a": 1.2, "along b": 2.4}, "hole_density_of_states_mass_mₑ": 1.0, "effective_density_of_valence_states_at_300_K_per_cm3": 2.5e+19, "valence_top_at": "Γ", "distance_to_the_next_valence_band_eV": 0.14}, "ground_state": {"method": "r²SCAN+rVV10", "program": "dft", "energy_above_hull_meV_per_atom": 38, "magnetic_order": "none"}, "notes_on_the_results": {"notes": ["The conduction band comes within 0.02 eV of its bottom at Γ too.", "Electrons, whose edge lies at the zone-boundary point k = (0, 1, 0): 0.15 mₑ along a, 0.53 along c and 110 along b, with a harmonic mean of 0.35. Their band comes within 0.02 eV of that edge at Γ, where the gap counts as direct. Their density-of-states mass, with all bands and valleys, is 1.11 mₑ. At the edge's own wavevector, the next band lies 0.66 eV higher. Among the states within 0.1 eV of the edge, that vertical distance falls to about 0.46 eV.", "The remaining notes are on the crystal's structure and ground state.", "In r²SCAN+rVV10, a gap as narrow as this crystal's is often half the real one, or less."]}, "run_times": {"this_property": ["r²SCAN+rVV10 single point with band energies, 7 runs (18 atoms, 80 k-points): from 15 s (bands at 1 k-point) to 2.4 min (bands at 320 k-points) on 16 vCPUs (AMD EPYC), summing to 9.4 min.", "BoltzTraP2, band interpolation and Boltzmann transport (18 atoms, 6 bands, 639 irreducible k-points): 17 s on 4 vCPUs (AMD EPYC).", "Together these used 2.5 vCPU-hours."]}}